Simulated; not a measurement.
{"formula": "GdMoO4F", "space_group": "P2_1/c", "property": "relaxed structure and formation energy", "method": {"name": "r²SCAN", "program": "dft", "known_error": "On oxides and halides in our tests, it missed measured formation enthalpies by 0.07 eV per atom and volumes by 1% on average. Its competing phases and elements may have used any of our builds. Put on one zero, their energies agreed within 0.13 meV per atom in nine of ten, but about one magnetic run in fifty ended in another state."}, "notes": ["A learned potential took the relaxation's first steps, and DFT finished it. No distortion of lower symmetry was looked for, except any that an order of spins or orbitals brings, so the crystal may be unstable against one.", "The hull is built from a list of measured and predicted phases of these elements, in the same method. Most of those were relaxed by a learned potential and then loosely by DFT, which in a few left the potential's cell as it was.", "In our tests the cohesive energies of 22 transition metals missed by 0.4 eV per atom on average, and a compound carries its elements' errors in proportion.", "A label such as O1 counts that element's sites, in the structure's order.", "Our list of phases has no other structure of this formula, so none was compared.", "In a wide-gap oxide of Ti, V, Nb, Ta, Mo or W, the gap in r²SCAN is typically 0 to 15% below the measured edge of absorption, by our tests.", "r²SCAN can choose the wrong magnetic order, or give one to a crystal that really has none."], "caution": "Some of these results are doubtful; see the notes after them.", "structure": {"cell": {"a": 5.257, "b": 12.41, "c": 6.74, "beta": 112.95}, "sites": [["Gd", "4e", 0.1385, 0.0527, 0.2993], ["Mo", "4e", 0.4223, 0.1428, 0.8701], ["O", "4e", 0.1953, 0.0661, 0.9606], ["O", "4e", 0.2665, 0.6535, 0.4106], ["O", "4e", 0.308, 0.2257, 0.2927], ["O", "4e", 0.4939, 0.0695, 0.6658], ["F", "4e", 0.0459, 0.5991, 0.9616]], "relaxed_in": "r²SCAN", "before_relaxation": {"source": "a calculated one from the Materials Project", "space_group": "P2_1/c", "cell": {"a": 5.323, "b": 12.569, "c": 6.821, "beta": 112.96}, "sites": [["Gd", "4e", 0.1385, 0.0524, 0.2994], ["Mo", "4e", 0.4221, 0.1431, 0.8698], ["O", "4e", 0.1942, 0.0658, 0.9606], ["O", "4e", 0.2641, 0.6532, 0.4106], ["O", "4e", 0.3074, 0.2246, 0.2941], ["O", "4e", 0.4941, 0.0694, 0.6643], ["F", "4e", 0.0491, 0.5981, 0.9649]]}}, "values": {"formation_energy_eV_per_atom": -3.031, "energy_above_hull_meV_per_atom": 0, "cohesive_energy_eV_per_atom": 6.16, "band_gap_eV": 4.22, "gap_is_direct": false, "least_direct_gap_eV": 4.32, "density_g_per_cm3": 5.52, "volume_Å3_per_atom": 14.46, "magnetic_order": "antiferromagnetic", "kind_of_order_is_decided_in_this_method": false, "net_moment_μB_per_formula_unit": 0.0, "dimensions_of_bonding": 3, "is_polar": false, "nearest_neighbours_Å": {"Mo–O": 1.73, "Gd–F": 2.26}, "neighbours": {"Gd": "2 F at 2.26 and 2.32 Å and 6 O at 2.33 to 2.46 Å", "Mo": "4 O (1 at 1.73, 1 at 1.75 and 2 at 1.81 Å) and 1 F at 2.66 Å [MoO₄ tetrahedron, angles 106 to 113°]", "O1 and O4": "1 Mo at 1.81 Å and 2 Gd at 2.39 to 2.46 Å", "O2 and O3": "1 Mo at 1.73 to 1.75 Å and 1 Gd at 2.33 to 2.40 Å", "F": "2 Gd at 2.26 and 2.32 Å (111° apart) and 1 Mo at 2.66 Å"}, "shortest_distances_of_other_pairs_Å": {"Gd–Mo": 3.64, "Gd–Gd": 3.77, "Mo–Mo": 3.9}, "lowest_mixture_of_other_formulas": [{"formula": "Gd2Mo3O12", "space_group": "C2/c", "share_of_atoms": 0.809, "formation_energy_eV_per_atom": -2.701, "structure_is_from": "the Materials Project"}, {"formula": "GdF3", "space_group": "Pnma", "share_of_atoms": 0.191, "formation_energy_eV_per_atom": -4.412, "structure_is_by_analogy": true}], "energy_above_that_mixture_meV_per_atom": -5}, "notes_on_the_results": {"notes": ["The lowest orders that were compared lie within 1 meV per magnetic atom of each other, so in this method the crystal would order only below about 10 K, if at all, unless other pairs of spins couple more strongly.", "Through its 6 O and 2 F, Gd shares edges with 3 Gd and 2 Mo, and corners with 4 Mo. Through its 4 O and 1 F, Mo shares edges with 2 Gd, and corners with 4 Gd.", "The formation energy is relative to ferromagnetic hcp Gd, bcc Mo, O₂ molecules and F₂ molecules.", "The relaxed crystal is itself among the listed phases, one from the Materials Project, and the Materials Project or the COD lists a sample in its space group.", "The magnetic order is undecided, since the lowest states are too close to rank with confidence.", "The band gap is indirect, from the zone-boundary point k = (0.5, 0, 0) to the zone-boundary point k = (0, 0.5, 0.5). The least direct gap lies at a point near k = (0.08, 0.06, −0.5). Here k is in the reciprocal axes of the conventional cell."]}, "run_times": {"relaxation_and_ground_state": ["The learned potential PET-OMat, first guess at the structure, which DFT may not use (28 atoms): 10 s on 4 vCPUs (AMD EPYC).", "r²SCAN single point, 3 runs (28 atoms, spin-polarised): from 30 s (24 k-points) to 4.6 min (96 k-points) on 4 vCPUs (Intel Xeon), summing to 8.3 min.", "r²SCAN single point, 17 runs (spin-polarised): from 12 s (28 atoms, 24 k-points, light settings) to 29 s (28 atoms, 96 k-points) on 16 vCPUs (AMD EPYC), summing to 5.4 min.", "r²SCAN relaxation (28 atoms, 24 k-points, spin-polarised, 7 steps): 79 s on 4 vCPUs (Intel Xeon 6975P-C).", "r²SCAN single point with band energies (28 atoms, 96 k-points, bands at 78 k-points, spin-polarised): 6 s on one H100 GPU.", "r²SCAN single point with band energies (28 atoms, 96 k-points, bands at 35 k-points, spin-polarised): 4.5 min on 4 vCPUs (Intel Xeon 6975P-C).", "Together these used 2.4 vCPU-hours and 6 s of an H100."]}}